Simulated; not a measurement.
{"formula": "Mn2Pt8Zn", "space_group": "C2/m", "property": "orbital make-up of the electronic states", "method": {"name": "r²SCAN, with Löwdin's projections of the states", "program": "our DFT code", "known_error": "In our tests on 61 crystals, our DFT code and VASP agreed within 0.05 eV on a centre and 1 point on a share nine times in ten, but another choice of orbitals often changes a share by 10 to 60% of itself, and typically moves a centre by 0.1 eV, or by 0.3 for an early metal's d and 0.7 for a metal's p."}, "notes": ["Our DFT code projects the states on free atoms' orbitals, made orthogonal by Löwdin's method, and our own script averages over energy, so counts and shares are approximate.", "A shell's centre is the mean energy of the middle 80% of its filled states, over all its element's atoms, and its marks are the means around their 10% and 90% points. Its count includes its share of the bonds, so a formally empty shell has one too.", "In our tests against measurement (in arXiv:1505.05245 and arXiv:2007.11150), r²SCAN put the d states of Zn and Cd 1.6 to 3.2 eV too high.", "Energies are from the Fermi level, and states are counted down to −12 eV, or −17 for Zn 3d. A shell may have gaps between its marks, so its centre is a mean and needn't be a level. Weight in a distant band can pull a mark far out, and the centre too.", "Densities of states are of both spins, and are converged to about 5%, except beside narrow peaks and in dips. Those at the Fermi level are averaged over about 0.1 eV, so beside a steep edge they take in its tail.", "The rest of the states lies in shells that aren't named, such as most elements' outer s, or in no orbital, as between the atoms. Most metals' empty p shells aren't projected on, so their neighbours' counts and shares take in part of that weight.", "These states are calculated without spin–orbit coupling, which would split Pt 5d.", "The remaining notes are on the crystal's structure and ground state.", "r²SCAN can give a metal moments that are too large, or that the real one lacks, and can choose the wrong order."], "structure": {"cell": {"a": 14.023, "b": 3.931, "c": 6.201, "beta": 105.83}, "sites": [["Mn", "4i", 0.2739, 0, 0.3559], ["Pt", "4i", 0.0955, 0, 0.4531], ["Pt", "4i", 0.18, 0, 0.9158], ["Pt", "4i", 0.3606, 0, 0.8091], ["Pt", "4i", 0.4539, 0, 0.2743], ["Zn", "2a", 0, 0, 0]], "relaxed_in": "r²SCAN", "starting_structure": "a calculated one from the Alexandria database"}, "values": {"filled_shells": {"Mn 3d": {"electrons_per_atom": 5.5, "centre_eV": -3.13, "lower_mark_eV": -5.3, "upper_mark_eV": -1.2}, "Pt 5d": {"electrons_per_atom": 9.1, "centre_eV": -3.41, "lower_mark_eV": -5.9, "upper_mark_eV": -0.9}, "Zn 3d": {"electrons_per_atom": 10.0, "centre_eV": -7.31, "lower_mark_eV": -7.5, "upper_mark_eV": -6.0}}, "states_at_the_fermi_level_per_eV_per_atom": 0.71, "mean_states_per_eV_per_atom_in_ranges_from_the_fermi_level": {"−1.5 to 0 eV": 0.99, "−0.3 to 0 eV": 0.65, "0 to 0.3 eV": 0.6, "0 to 1.5 eV": 0.46}, "shares_at_the_fermi_level_percent": {"Pt 5d": 82, "Mn 3d": 6, "the rest": 12}, "states_at_the_fermi_level_per_eV_per_atom_of_its_element": {"Mn 3d": 0.22, "Pt 5d": 0.8, "Zn 3d": 0.009}}, "ground_state": {"method": "r²SCAN", "program": "our DFT code", "energy_above_hull_meV_per_atom": 73, "magnetic_order": "antiferromagnetic"}, "notes_on_the_results": {"notes": ["Within 1.5 eV of the Fermi level the density of states, per eV and atom and averaged over about 0.1 eV, is highest (1.35) at the lower end of that range. Within 1.5 eV of the Fermi level it is lowest (0.39) at +1.00 eV."]}, "run_times": {"this_property": ["Our DFT code, r²SCAN single point with density of states (11 atoms, 600 k-points, 3,179-point k-mesh for the density of states, spin-polarised): 8.7 min on 16 vCPUs (Intel Xeon)."]}}